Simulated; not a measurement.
{"formula": "Ba3Y4O9", "space_group": "R32", "property": "lattice thermal conductivity", "of": {"temperature_K": 300}, "method": {"name": "harmonic phonons by finite displacements in r²SCAN", "program": "Our DFT code for the forces and phonopy 4.13 for the interpolation, with our own scripts for the force constants and sums", "known_error": "In our tests of r²SCAN, 11 of 136 crystals with a measured structure had an imaginary mode, and in 7 crystals whose lowest mode was at 20i to 73i cm⁻¹, VASP's lay within 9 cm⁻¹ of it."}, "notes": ["Wavevectors q are in the reciprocal axes of the conventional cell.", "The remaining notes are on the crystal's structure and ground state.", "The gap in r²SCAN is typically 20 to 30% too narrow, by our tests."], "caution": "Some of these results are doubtful; see the notes after them.", "values": {"conductivity_W_per_m_K": null}, "structure": {"cell": {"a": 6.096, "c": 25.438}, "sites": [["Ba", "3a", 0, 0, 0], ["Ba", "6c", 0, 0, 0.4169], ["Y", "6c", 0, 0, 0.1565], ["Y", "6c", 0, 0, 0.2819], ["O", "9d", 0.4357, 0, 0], ["O", "18f", 0.0138, 0.5694, 0.4437]], "relaxed_in": "r²SCAN", "starting_structure": "a calculated one from the Materials Project"}, "ground_state": {"method": "r²SCAN", "program": "our DFT code", "energy_above_hull_meV_per_atom": 24, "magnetic_order": "none"}, "notes_on_the_results": {"notes": ["No conductivity was calculated, since the Boltzmann equation needs every phonon to be real.", "There are imaginary modes at 2 of the 4 wavevectors that were calculated. The lowest calculated mode is 16i cm⁻¹ at q = (0, 1/2, 1). It has 94% of its kinetic energy on Ba, and moves the atoms mostly along c. Ba moves furthest. So the crystal would probably distort at 0 K, unless zero-point motion prevents it. Heat can make such a structure stable, which harmonic phonons can't show.", "The remaining notes are on the crystal's structure and ground state.", "The crystal's relaxation began in space group R3 with 16 atoms in the primitive cell, and ended within 0.03 Å of the higher symmetry of space group R32."]}, "run_times": {"this_property": ["Our DFT code, r²SCAN single point, 78 runs: from 12 s (16 atoms, 32 k-points) to 39 s (32 atoms, 16 k-points) on 4 vCPUs (AMD EPYC), summing to 34 min.", "Our DFT code, r²SCAN DFPT permittivity and Born charges with their ground state (16 atoms, 32 k-points, 32-point k-mesh for the density and further k-points of its own for the field's response): 13 s on 16 vCPUs (AMD EPYC).", "phonopy, phonon spectrum and thermal properties from given force constants (16 atoms): 10 s on 4 vCPUs (Intel Xeon).", "phonopy, phonon density of states from given force constants (16 atoms): 4 s on 4 vCPUs (Intel Xeon).", "Together these used 2.3 vCPU-hours."]}}